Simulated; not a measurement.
{"material": "amorphous As₄₀Ge₂₅Se₃₅", "family": "selector and phase-change alloys", "design": {"base": "Ge", "second": "Se", "second_percent": 35, "third": "As", "third_percent": 40, "fourth": null, "fourth_percent": 0}, "nominal_atomic_percent": {"As": 40.0, "Ge": 25.0, "Se": 35.0}, "method": "One cell of this glass, which learned potentials quenched from the melt and DFT then relaxed. One cell's values scatter about the glass's. The melts were cooled under a load, which was chosen to bring six trial glasses near their measured densities. So fast a quench leaves more disorder than a real glass has, and the composition may really crystallise or unmix. VASP then calculated the cells in r²SCAN+rVV10 at one k-point, without spin. A learned potential proposes how the ions follow a strain or a field, and directions in which it slides are pinned. That can leave one cell's modulus a fifth too high. The moduli are Voigt's averages, an upper bound. Neighbours are counted within 0.4 Å of the sum of their covalent radii but not across four-membered rings, and their means are over the atoms. The mean bond length averages each kind of bond's median. The formation energy is from the elements' crystals and molecules, with no correction. The electrons' responses are plain r²SCAN's. The spectrum is of independent electrons on a finer mesh, with the empty bands raised by HSE06's shift. Tauc's line is fitted where α is 100,000 to 400,000 per cm. The index is at 1550 nm, from that spectrum alone. The index leaves out the defects' absorption, below the Tauc gap or under 0.25 eV in r²SCAN. A nearly gapless cell's index can be a fifth from the others'.", "check_against_measurements": {"summary": "Against measurements on chalcogenide films and glasses, this method's mean error, and its root-mean-square error in a change, were: density 3% low and 4% (32 cases, and 1 with no value); Young's modulus 14% low and 20% (32 cases); index 7% high and 11% (18 cases); dielectric constant κ 4% high and 24% (8 cases, and 2 with no value); Tauc gap 22% low and 29% (27 cases). Over amorphous materials of all sorts, they were 1% high and 2% for 50 bond lengths, and 1% high and 13% for 53 coordination numbers. Between like materials the Tauc gap did no better than predicting no change. There were too few cases to judge dielectric constant κ. No formation energy or thermal conductivity was compared.", "properties": {"density": {"bar": "met", "least_change_taken_as_resolved": "10%"}, "Young's modulus": {"bar": "missed, with an error in a change of 20%, against a bar of 13% and 44% for predicting no change", "least_change_taken_as_resolved": "22%"}, "refractive index": {"bar": "missed, with an error in a change of 11%, against a bar of 3.5% and 22% for predicting no change", "least_change_taken_as_resolved": "13%"}, "mean bond length": {"bar": "missed, with an error in a change of 2.7% among films, against a bar of 2% and 22% for predicting no change", "least_change_taken_as_resolved": "4%"}, "mean coordination number": {"bar": "missed, with an error in a change of 13% (15% among films), against a bar of 10% and 69% for predicting no change", "least_change_taken_as_resolved": "17%"}}, "failed": {"Tauc gap, between like materials": "an error in a change of 29%, against a bar of 9% and 24% for predicting no change"}}, "atoms_in_the_cell": {"As": 40, "Ge": 25, "Se": 35}, "density_g_per_cm3": 4.721, "youngs_modulus_gpa": 25.668, "mean_coordination": 2.88, "mean_bond_length_angstrom": 2.453, "formation_energy_ev_per_atom": -0.031, "refractive_index": 3.571, "tauc_gap_ev": 0.763, "bulk_modulus_gpa": 21.002, "shear_modulus_gpa": 9.901, "hse06_gap_between_levels_at_gamma_ev": 0.698, "failures": ["It gave no response to a field. Its ε∞ was very uneven or far too large, as a level in the gap can make it, and is left out."], "structure_from_the_learned_potential": {"cubic_cell_side_angstrom": 13.895, "positions_angstrom": {"As": [[9.39, 13.795, 1.745], [7.371, 2.555, 4.705], [1.826, 2.474, 2.421], [5.685, 12.349, 1.183], [7.211, 7.918, 7.884], [3.258, 1.131, 0.925], [11.382, 0.81, 12.678], [4.711, 12.278, 12.802], [3.004, 12.997, 9.119], [7.48, 3.935, 13.097], [1.181, 13.007, 4.661], [13.865, 0.858, 13.063], [1.512, 8.4, 1.906], [5.724, 11.109, 7.833], [9.095, 12.365, 3.726], [9.4, 7.141, 0.694], [8.049, 12.138, 0.405], [5.479, 2.093, 1.748], [1.313, 11.852, 1.133], [8.032, 4.981, 4.622], [2.977, 12.564, 2.97], [11.653, 8.493, 9.712], [5.349, 4.172, 0.404], [9.955, 11.808, 8.721], [13.191, 9.909, 4.58], [3.84, 4.344, 9.45], [13.701, 10.037, 1.601], [13.182, 13.234, 7.27], [10.694, 9.056, 1.603], [4.381, 4.913, 3.792], [6.25, 4.361, 10.047], [4.37, 5.663, 6.173], [3.775, 6.736, 8.969], [4.989, 2.56, 4.101], [9.539, 7.361, 10.419], [8.909, 3.817, 1.187], [2.376, 8.606, 13.357], [12.545, 8.367, 12.05], [5.852, 7.487, 10.011], [13.257, 13.347, 1.095]], "Ge": [[13.63, 6.206, 4.096], [13.137, 3.344, 7.42], [10.711, 6.73, 12.512], [2.201, 7.566, 10.745], [13.01, 6.699, 8.657], [0.207, 0.71, 3.064], [1.216, 6.631, 7.168], [7.972, 1.858, 2.333], [3.642, 2.859, 13.11], [12.102, 1.32, 6.372], [9.06, 9.373, 11.661], [11.915, 13.221, 9.354], [6.22, 1.939, 10.622], [10.81, 3.057, 13.685], [10.757, 10.881, 6.572], [8.518, 13.539, 7.713], [8.769, 10.522, 2.125], [0.458, 2.885, 0.441], [6.806, 5.715, 6.681], [11.076, 8.557, 4.029], [2.519, 11.103, 12.876], [1.3, 0.532, 7.951], [6.004, 10.298, 12.129], [1.532, 11.461, 10.504], [5.193, 10.061, 1.946]], "Se": [[9.378, 9.201, 5.618], [12.196, 1.826, 4.045], [3.894, 3.552, 7.179], [13.19, 12.139, 11.05], [7.65, 8.549, 13.418], [11.531, 4.815, 8.267], [0.054, 6.474, 1.718], [6.442, 5.868, 3.115], [7.585, 4.008, 8.117], [4.565, 8.289, 0.352], [12.806, 9.846, 7.013], [11.045, 4.483, 11.809], [3.436, 11.643, 7.213], [11.339, 12.209, 4.598], [2.2, 1.011, 5.781], [1.123, 9.329, 9.453], [11.113, 1.371, 10.346], [1.797, 4.333, 12.991], [4.628, 9.575, 10.293], [9.761, 1.55, 6.881], [0.683, 4.558, 5.674], [3.933, 1.462, 11.197], [7.614, 1.59, 12.521], [11.041, 10.209, 12.649], [3.533, 10.37, 3.684], [12.389, 3.751, 1.411], [0.817, 2.593, 9.07], [7.843, 11.165, 10.772], [5.562, 9.057, 6.575], [1.012, 8.031, 4.975], [6.492, 0.37, 8.842], [0.393, 5.924, 10.571], [7.029, 9.256, 3.165], [7.113, 12.375, 6.163], [11.378, 6.282, 4.67]]}}, "structure_relaxed_by_dft": {"cubic_cell_side_angstrom": 13.864, "positions_angstrom": {"As": [[9.429, 13.77, 1.838], [7.416, 2.634, 4.737], [1.802, 2.499, 2.401], [5.754, 12.334, 1.307], [7.129, 7.952, 7.845], [3.196, 1.045, 0.942], [11.295, 0.837, 12.657], [4.716, 12.406, 12.899], [3.072, 13.014, 9.122], [7.416, 3.979, 13.166], [1.175, 13.077, 4.706], [13.806, 0.911, 12.986], [1.133, 8.345, 1.594], [5.652, 11.083, 7.752], [9.251, 12.311, 3.832], [9.314, 7.068, 0.66], [8.074, 12.097, 0.469], [5.464, 1.962, 1.779], [1.262, 11.897, 1.193], [7.933, 5.106, 4.567], [2.964, 12.57, 3.009], [11.558, 8.57, 9.642], [5.276, 4.103, 0.536], [10.043, 11.585, 8.602], [13.405, 9.62, 4.337], [3.942, 4.414, 9.599], [13.464, 10.173, 1.538], [13.22, 13.181, 7.328], [10.696, 8.884, 1.574], [4.201, 4.695, 3.923], [6.403, 4.434, 10.072], [4.277, 5.481, 6.283], [3.811, 6.786, 8.904], [5.028, 2.4, 4.167], [9.427, 7.487, 10.316], [8.909, 3.861, 1.228], [2.376, 8.656, 13.255], [12.45, 8.422, 11.964], [5.855, 7.508, 10.037], [13.181, 13.411, 1.08]], "Ge": [[13.687, 5.579, 3.426], [13.166, 3.342, 7.631], [10.594, 6.808, 12.429], [2.186, 7.656, 10.643], [12.852, 6.692, 8.63], [0.157, 0.786, 3.088], [0.959, 6.779, 6.995], [7.998, 1.869, 2.387], [3.623, 2.799, 13.097], [12.153, 1.351, 6.506], [8.956, 9.496, 11.585], [11.898, 13.106, 9.366], [6.337, 1.958, 10.574], [10.765, 3.124, 13.598], [11.011, 10.713, 6.449], [8.601, 13.393, 7.662], [8.848, 10.488, 2.203], [0.438, 2.921, 0.427], [6.748, 5.733, 6.689], [11.251, 8.274, 3.938], [2.545, 11.162, 12.924], [1.322, 0.549, 8.061], [6.018, 10.48, 12.07], [1.576, 11.54, 10.562], [5.205, 10.032, 2.014]], "Se": [[9.587, 9.008, 5.554], [12.167, 1.887, 4.17], [4.058, 3.389, 7.4], [13.189, 12.15, 11.129], [7.447, 8.743, 13.284], [11.443, 4.748, 8.395], [13.404, 6.696, 1.091], [6.157, 5.843, 3.171], [7.658, 4.044, 8.095], [4.49, 8.225, 0.496], [13.101, 9.709, 6.866], [10.957, 4.533, 11.728], [3.347, 11.635, 7.197], [11.559, 12.044, 4.472], [2.143, 1.127, 5.854], [1.063, 9.463, 9.503], [10.946, 1.27, 10.292], [1.808, 4.329, 12.917], [4.63, 9.593, 10.325], [9.786, 1.52, 6.936], [0.748, 4.532, 6.134], [4.008, 1.507, 11.109], [7.626, 1.635, 12.57], [10.958, 10.282, 12.572], [3.46, 10.325, 3.67], [12.326, 3.691, 1.432], [0.784, 2.471, 9.341], [7.826, 11.398, 10.722], [5.368, 8.998, 6.573], [1.045, 7.648, 4.489], [6.584, 0.401, 8.763], [0.418, 5.995, 10.501], [7.071, 9.231, 3.221], [7.098, 12.313, 6.105], [11.508, 6.005, 4.457]]}}, "run_times": ["melt and quench on a learned NEP in LAMMPS, and an anneal on PET-MAD-S 1.6, 6 runs (100 atoms): 1,120 to 1,478 s each on 4 vCPUs (AMD EPYC).", "r²SCAN+rVV10 relaxation in VASP, 6 runs (100 atoms): 368 to 1,122 s each on 16 vCPUs (AMD EPYC, Intel Xeon).", "r²SCAN response to a field in VASP, 4 runs (100 atoms): 2,252 to 4,061 s each on 16 vCPUs (AMD EPYC, Intel Xeon).", "r²SCAN+rVV10 force constants in VASP, 4 runs (100 atoms): 419 to 735 s each on 16 vCPUs (AMD EPYC, Intel Xeon).", "r²SCAN+rVV10 elastic constants in VASP, 6 runs (100 atoms): 614 to 961 s each on 16 vCPUs (AMD EPYC, Intel Xeon).", "HSE06 levels in VASP, 4 runs (100 atoms): 115 to 214 s each on 16 vCPUs (AMD EPYC, Intel Xeon).", "r²SCAN optical spectrum in VASP, 4 runs (100 atoms): 337 to 696 s each on 16 vCPUs (Intel Xeon)."]}